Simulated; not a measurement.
{"formula": "BaCd2As2", "space_group": "P-3m1", "property": "point defect", "of": {"defect": "Li on Cd's site"}, "method": {"name": "r²SCAN+rVV10 supercell at one k-point, searched from several starting structures in PBEsol, corrected for its size, and set against HSE06's band edges", "program": "VASP 6.6.1, with our DFT code for the band edges and the permittivity, and pydefect 0.10.1 for the correction", "known_error": "Twenty-four acceptors' levels were 0.26 eV from measured ones on average, and mostly too deep; formation energies were 0.5 eV off for Schottky and Frenkel pairs, nearly all in halides, and a like calculation of neutral oxygen vacancies was 0.8 eV off."}, "notes": ["Charges from +1 to −1 were calculated, in a supercell of 50 atoms whose images lie 11.0 Å apart. There, at one mean-value k-point, away from Γ, VASP relaxed ten defect structures with PBEsol, and then, with r²SCAN+rVV10, the best at each charge that the defect held. A relaxation stops, often at its first step in the second functional, once it is predicted to gain under 4 meV more in the first or 8 meV in the second, and that gain is counted. One that runs out of steps may have up to 50 meV left. The size correction (after Kumagai and Oba) uses a static permittivity of 19 to 23 by axis.", "Only the nearest neighbours are listed, so longer bonds may be left out."], "caution": "Some of these results are doubtful; see the notes after them.", "structure": {"cell": {"a": 4.521, "c": 7.688}, "sites": [["Ba", "1a", 0, 0, 0], ["Cd", "2d", "1/3", "2/3", 0.3708], ["As", "2d", "1/3", "2/3", 0.7367]], "relaxed_in": "r²SCAN+rVV10", "starting_structure": "a calculated one from the Materials Project"}, "values": {"host_band_gap_eV": 0.98, "stable_charges": [0, -1], "transition_levels": [{"charges": "0/-1", "above_valence_band_eV": 0.01, "below_conduction_band_eV": 0.97, "kind": "shallow acceptor"}], "formation_energy_with_fermi_level_at_valence_band_top_eV": {"0": 0.35, "-1": 0.36}, "formation_energy_with_fermi_level_in_mid_gap_eV": -0.13, "growth_for_these_energies": {"favours_the_defect": "most", "chemical_potentials_from_elements_at_0_K_eV": {"Li": -1.04, "Cd": -0.46}, "in_equilibrium_with": ["solid Li₂BaAs₂ from OQMD"]}}, "ground_state": {"method": "r²SCAN+rVV10", "program": "our DFT code", "energy_above_hull_meV_per_atom": 0, "magnetic_order": "none"}, "notes_on_the_results": {"notes": ["Aligned by the mean electrostatic potential, HSE06's valence-band top lies 0.16 eV below r²SCAN+rVV10's, and its conduction-band bottom 0.15 eV above r²SCAN+rVV10's, whose gap is 0.68 eV with the supercell's settings. Unless it is said below, a deep level stays put while those edges move, so its depth changes by that edge's shift.", "The level (0/−1) is shallow: no deeper state of its hole was found by a search that began in PBEsol, and a hydrogen-like model with a calculated band mass of 0.39 free-electron masses binds it by roughly 0.013 eV.", "At a charge of −1, it has 4 As at 2.72 to 2.78 Å and 3 Cd at 3.14 Å, where Cd had 4 As at 2.74 to 2.81 Å and 3 Cd at 3.28 Å.", "With the Fermi level at the valence-band top, the formation energy is 1.77 eV at a charge of +1. By these runs that charge is never stable, and in a larger cell the defect may not keep it.", "With the Fermi level less than 0.62 eV below the conduction-band bottom its energy is below zero, so it would form until it had pushed the Fermi level back.", "The remaining notes are on the crystal's structure and ground state.", "Learned potentials relaxed some other structures of this formula and put them higher, and DFT didn't calculate them, so one may still be lower.", "At its size, the gap in r²SCAN+rVV10 is typically 20 to 40% too narrow, by our tests, and can be under half the real one."]}, "run_times": {"this_property": ["Our DFT code, r²SCAN single point, 2 runs (5 atoms): 4 s (75 k-points) and 6 s (320 k-points) on 4 vCPUs (AMD EPYC).", "Our DFT code, r²SCAN single point with band energies, 5 runs (5 atoms, 196 k-points): from 5 s (bands at 6 k-points) to 11 s (bands at 118 k-points) on 4 vCPUs (AMD EPYC), summing to 35 s.", "Our DFT code, HSE06 single point with band energies (5 atoms, 144 k-points, bands at 1 k-point): 22 s on 16 vCPUs (AMD EPYC).", "Our DFT code, r²SCAN single point with band energies (5 atoms, 196 k-points, bands at 4 k-points): 13 s on 4 vCPUs (Intel Xeon).", "Our DFT code, r²SCAN DFPT Γ-point phonons, permittivity and Born charges with their ground state (5 atoms, 320 k-points, 845-point k-mesh for the density and further k-points of its own for the field's response): 42 s on 16 vCPUs (AMD EPYC).", "pydefect, finite-size charge corrections, 9 runs: 2 to 3 s each on 4 vCPUs (AMD EPYC), summing to 21 s.", "Its runs, timed or not, include those on the perfect crystal, and any on an element, but not those behind its hull of competing phases."]}}